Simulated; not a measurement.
{"formula": "SrMgAg", "space_group": "Pnma", "property": "electric field gradients and quadrupole couplings", "method": {"name": "r²SCAN", "program": "dft", "known_error": "In our tests on 74 crystals, 83 quadrupole couplings of various elements lay typically 10% from the measured ones, and within 25% four times in five, though small ones can be far off."}, "notes": ["The gradients are for atoms at rest. Vzz is the tensor's principal value of largest size. A coupling is the size of eQVzz/h, for the isotope's tabulated quadrupole moment Q (Stone, IAEA, INDC(NDS)-0833, 2021)."], "caution": "Some of these results are doubtful; see the notes after them.", "values": {"sites": {"Sr": {"Vzz_1e21_V_per_m2": 2.83, "asymmetry": 0.51, "isotope": "87Sr", "quadrupole_coupling_size_MHz": 20.8, "highest_NQR_line_MHz": 3.4}, "Mg": {"Vzz_1e21_V_per_m2": -0.35, "asymmetry": 0.54, "Vzz_axis": "at 42° to its shortest bond (to Ag)", "isotope": "25Mg", "quadrupole_coupling_size_MHz": 1.68, "highest_NQR_line_MHz": 0.48}, "Ag": {"Vzz_1e21_V_per_m2": 6.62, "asymmetry": 0.94}}}, "structure": {"cell": {"a": 7.833, "b": 4.688, "c": 9.098}, "sites": [["Sr", "4c", 0.0355, 0.25, 0.1779], ["Mg", "4c", 0.1341, 0.25, 0.5582], ["Ag", "4c", 0.2739, 0.25, 0.8765]], "relaxed_in": "r²SCAN", "starting_structure": "a calculated one from the Open Quantum Materials Database"}, "ground_state": {"method": "r²SCAN", "program": "dft", "energy_above_hull_meV_per_atom": 0, "magnetic_order": "none"}, "notes_on_the_results": {"notes": ["At Mg, a coarser mesh of k-points changes the gradient by 16%.", "At Sr and Ag, a coarser mesh of k-points may change the gradient by up to a quarter, or by 0.04 × 10²¹ V/m² where it is small.", "Where the asymmetry is near 1, Vzz's sign and axis say little."]}, "run_times": {"this_property": ["r²SCAN single point with electric field gradients, 2 runs (12 atoms): 12 s (280 k-points) and 16 s (540 k-points) on 16 vCPUs (AMD EPYC)."]}}